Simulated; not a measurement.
{"formula": "BaAgAu2Zn2", "space_group": "P-3m1", "property": "Mössbauer parameters", "of": {"nucleus": "197Au"}, "method": {"name": "r²SCAN", "program": "dft", "known_error": "Those of linear gold(I) were 11 to 38% too small, and those of square-planar gold(III) up to 1.9 mm/s off, most of all where the measured one is near zero."}, "notes": ["Spin–orbit coupling is left out, which can move the gradients at and beside Au. In our tests it moved some heavy elements' by next to nothing, and Bi's in Bi₂Se₃ by over half.", "The line was fitted to shifts from −1.47 to +2.45 mm/s, so one outside that range may be further off."], "structure": {"cell": {"a": 4.518, "c": 7.496}, "sites": [["Ba", "1a", 0, 0, 0], ["Ag", "1b", 0, 0, 0.5], ["Au", "2d", "1/3", "2/3", 0.3016], ["Zn", "2d", "1/3", "2/3", 0.6607]], "relaxed_in": "r²SCAN", "starting_structure": "a calculated one from the Alexandria database"}, "values": {"sites": {"Au": {"isomer_shift_mm_per_s": null, "quadrupole_splitting_mm_per_s": 1.91, "Vzz_1e21_V_per_m2": 18.0, "asymmetry": 0, "Vzz_axis": "along c (towards a neighbouring Zn)"}}}, "ground_state": {"method": "r²SCAN", "program": "dft", "energy_above_hull_meV_per_atom": 21, "magnetic_order": "none"}, "notes_on_the_results": {"notes": ["The parameters are for atoms at rest. Velocities are for the γ ray of 77.3 keV. The splitting has the sign of eQVzz, for the ground level's tabulated quadrupole moment Q of +547 mb (Stone, IAEA, INDC(NDS)-0833, 2021).", "At Au the isomer shift comes out as +5.41 mm/s.", "By Löwdin's projections in the DFT code, Au's d orbitals hold 9.75 electrons, and dxy + dx²−y² − (dxz + dyz)/2 − dz² is −0.01, with z along the axis of Vzz. These counts move charge from anions to cations, so they compare only between sites with like neighbours, and to about 0.03 electron. A positive imbalance makes Vzz more positive, but uneven p orbitals, which aren't counted, often outweigh it.", "The isomer shift is against a source in Pt, from the density at the nucleus by a straight line that is fitted to the measured shifts of 12 sites. It misses those by nearly a fifth of their range, so the shift isn't given as a value."]}, "run_times": {"this_property": ["r²SCAN single point with electric field gradients (6 atoms, 3,564 k-points): 1.7 min on 4 vCPUs (Intel Xeon).", "r²SCAN single point with electric field gradients on a coarser k-mesh as a check (6 atoms, 1,728 k-points): 33 s on 4 vCPUs (Intel Xeon).", "r²SCAN single point (6 atoms, 847 k-points): 17 s on 4 vCPUs (AMD EPYC).", "Together these used 10 vCPU-minutes."]}}